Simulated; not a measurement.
{"pair": "Ne–Cu", "atomic_numbers": [10, 29], "series": ["Short-range repulsion between Ne and another atom", "Short-range repulsion between Cu and another atom"], "about": "The energy of two neutral atoms as they're pushed together, over that of the separate atoms in the same method. It sets how an ion scatters and slows in plasma etching, sputtering and implantation. Each value is that of the lowest electronic state found with the nuclei at rest. A real collision can be too fast to stay in that state, and can eject electrons, and in a solid the neighbours change the last few eV.", "method": "All-electron calculations in PySCF, spin-unrestricted, with scalar relativity (spin-free X2C), Gaussian nuclei, density fitting and no spin–orbit coupling. The basis is Dyall's uncontracted all-electron triple-zeta one, to which we added even-tempered diffuse functions, and d and f functions in its gaps. It has no counterpoise correction. Of the functionals, r²SCAN is the main one, and only ωB97M-V has a term for dispersion.", "search": "At each distance r²SCAN searched the spins and the numbers of filled σ, π, δ and φ orbitals, in the like double-zeta basis, with real orbitals and the symmetry C2v. It moved one electron at a time, tried the neighbouring distances' configurations and orbitals, and tried opposite spins on the two atoms. The other methods ranked up to twelve of its configurations within 2 eV of its lowest, in that basis. Its own lowest few and each of theirs were then run in the triple-zeta basis, where each method gives its lowest. They all start from r²SCAN's orbitals, so they can miss a state that it puts higher or lacks, as where Hartree–Fock would part the two spins further, or slide into another of the same symmetry. No solution's stability was tested, so one may be a saddle point, and too high. For each free atom, up to eight within 2 eV were run in every method. A d-block atom was also run from every high-spin filling of its s and d orbitals, and of their hybrids. Under about 100 eV, Hartree–Fock then made a like search of its own for the pair, and gives the lower of its two results. MP2 and CCSD(T) weren't run on that search's states.", "correlated_methods": "CCSD(T) is unrestricted MP2 in the triple-zeta basis, plus the difference between CCSD(T) and MP2 in the double-zeta one, without its highest empty orbitals. For the pair it's the lowest over the configurations that are lowest in r²SCAN, ωB97M-V or MP2. A run with an amplitude over 0.6 has broken down, and isn't counted, for the pair or for an atom. CCSD(T) also needs the same Hartree–Fock determinant in both bases. So under 100 eV it isn't given where a jump in the difference between their MP2 correlation energies suggests otherwise, as at about 0.2% of points. MP2 and CCSD(T) correlate the outer 27 of the 39 electrons, and are given only at distances where a gap still lies between those and the rest. In MP2 tests of four heavy pairs that freeze shallow shells, that raised the repulsion by up to 4% at 20 to 110 eV, and by up to 16% at a few eV.", "formulas": "ZBL, Kr–C and Molière aren't calculations of this pair. They're the general screened Coulomb formulas that simulators of sputtering and implantation use, with the last two on Firsov's screening length, as in SDTrimSP's manual (Mutzke et al., report IPP 2019-02).", "numerical_checks": "A sample of 89 pairs was searched again, about twice as widely. Atoms with open d shells are the hardest to search, and there is one such atom in 39 of those pairs, and two in 14. Of the sample's 1845 distances, the second search was over 0.05 eV lower at 5 (at worst by 0.08 eV, for Mg–La at 2.2 Å, or 4% of its energy of 2.11 eV), and the first at 4 (at worst by 0.12 eV, for Br–Zr at 2 Å, or 7.1% of its energy of -1.67 eV). At 24 test geometries of 12 pairs, a much finer grid, exact integrals on the same density, and dropping fewer nearly dependent functions each moved r²SCAN's repulsion by at most 0.004 eV, and at most 0.7%.", "lab_check": "This sort of pair hasn't been checked against measurements, which we have only for pairs of noble gases. Pairs of noble gases missed our check against 26 curves of 14 pairs, which were fitted to the scattering of fast beams between 1954 and 1974, and mostly come from one review (Leonas, Sov. Phys. Usp. 15, 266 (1973)). At the middles of those curves, from 0.4 to 78 eV, r²SCAN's closest approach is off by a mean 5.4% (the mark was 5%, the signed mean is +3.7% and the worst 13%), CCSD(T)'s by 5.4% and the ZBL formula's by 9.7%. In its changes between pairs, of a mean 0.61 Å, r²SCAN is off by 21% (the mark was a third), with the right sign in 219 of the 222 over 0.1 Å.", "doubts": ["Some of these results are doubtful; see the notes after them."], "free_atoms_in_r²SCAN": {"Ne": {"spin": 0, "highest_filled_level_eV": -13.97}, "Cu": {"spin": 1, "highest_filled_level_eV": -4.91}}, "energies_eV": [{"distance_Å": 0.15, "r²SCAN": 9820.2, "LDA": 9810.7, "PBE0": 9818.8, "ωB97M-V": 9821.8, "Hartree–Fock": 9819.5, "MP2": 9825.3, "CCSD(T)": 9822.8, "ZBL": 9863.2, "Kr–C": 10005.5, "Molière": 9594.7}, {"distance_Å": 0.2, "r²SCAN": 5585.8, "LDA": 5577.8, "PBE0": 5584.4, "ωB97M-V": 5586.9, "Hartree–Fock": 5582.8, "MP2": 5588.8, "CCSD(T)": 5586.2, "ZBL": 5695.6, "Kr–C": 5831.4, "Molière": 5627.4}, {"distance_Å": 0.25, "r²SCAN": 3526.8, "LDA": 3519.3, "PBE0": 3525.3, "ωB97M-V": 3527.9, "Hartree–Fock": 3523.9, "MP2": 3529.6, "CCSD(T)": 3527.1, "ZBL": 3570.4, "Kr–C": 3705.3, "Molière": 3625.7}, {"distance_Å": 0.3, "r²SCAN": 2370.6, "LDA": 2363.8, "PBE0": 2370.0, "ωB97M-V": 2372.0, "Hartree–Fock": 2371.7, "MP2": 2374.9, "CCSD(T)": 2373.0, "ZBL": 2364.9, "Kr–C": 2489.7, "Molière": 2490.6}, {"distance_Å": 0.35, "r²SCAN": 1592.1, "LDA": 1587.0, "PBE0": 1591.2, "ωB97M-V": 1593.0, "Hartree–Fock": 1590.6, "MP2": 1594.9, "CCSD(T)": 1593.0, "ZBL": 1631.3, "Kr–C": 1739.9, "Molière": 1790.9}, {"distance_Å": 0.4, "r²SCAN": 1093.3, "LDA": 1089.3, "PBE0": 1092.8, "ωB97M-V": 1094.1, "Hartree–Fock": 1091.8, "MP2": 1095.7, "CCSD(T)": 1093.9, "ZBL": 1161.6, "Kr–C": 1252.4, "Molière": 1331.6}, {"distance_Å": 0.45, "r²SCAN": 771.9, "LDA": 768.3, "PBE0": 771.5, "ωB97M-V": 772.6, "Hartree–Fock": 771.1, "MP2": 774.0, "CCSD(T)": 772.6, "ZBL": 848.5, "Kr–C": 922.7, "Molière": 1015.0}, {"distance_Å": 0.5, "r²SCAN": 559.6, "LDA": 556.3, "PBE0": 559.5, "ωB97M-V": 560.3, "Hartree–Fock": 559.8, "MP2": 561.6, "CCSD(T)": 560.6, "ZBL": 633.1, "Kr–C": 692.9, "Molière": 788.3}, {"distance_Å": 0.6, "r²SCAN": 314.6, "LDA": 311.7, "PBE0": 314.5, "ωB97M-V": 315.3, "Hartree–Fock": 315.8, "MP2": 316.2, "CCSD(T)": 315.6, "ZBL": 370.7, "Kr–C": 409.1, "Molière": 495.0}, {"distance_Å": 0.7, "r²SCAN": 189.1, "LDA": 186.6, "PBE0": 189.0, "ωB97M-V": 189.7, "Hartree–Fock": 190.2, "MP2": 190.7, "CCSD(T)": 190.0, "ZBL": 228.5, "Kr–C": 253.6, "Molière": 322.4}, {"distance_Å": 0.8, "r²SCAN": 117.2, "LDA": 115.2, "PBE0": 117.3, "ωB97M-V": 117.8, "Hartree–Fock": 118.7, "MP2": 119.0, "CCSD(T)": 118.2, "ZBL": 146.3, "Kr–C": 163.3, "Molière": 215.2}, {"distance_Å": 0.9, "r²SCAN": 71.88, "LDA": 70.04, "PBE0": 72.09, "ωB97M-V": 72.45, "Hartree–Fock": 73.89, "MP2": 73.17, "CCSD(T)": 72.76, "ZBL": 96.53, "Kr–C": 108.3, "Molière": 146.1}, {"distance_Å": 1.0, "r²SCAN": 43.17, "LDA": 41.77, "PBE0": 43.46, "ωB97M-V": 43.7, "Hartree–Fock": 44.86, "MP2": 44.24, "CCSD(T)": 43.83, "ZBL": 65.2, "Kr–C": 73.48, "Molière": 100.6}, {"distance_Å": 1.1, "r²SCAN": 25.7, "LDA": 24.63, "PBE0": 26.04, "ωB97M-V": 26.2, "Hartree–Fock": 27.08, "MP2": 26.88, "CCSD(T)": 26.26, "ZBL": 44.92, "Kr–C": 50.82, "Molière": 69.94}, {"distance_Å": 1.2, "r²SCAN": 15.29, "LDA": 14.47, "PBE0": 15.65, "ωB97M-V": 15.74, "Hartree–Fock": 16.46, "MP2": 16.71, "CCSD(T)": 15.83, "ZBL": 31.47, "Kr–C": 35.67, "Molière": 49.05}, {"distance_Å": 1.3, "r²SCAN": 9.146, "LDA": 8.498, "PBE0": 9.505, "ωB97M-V": 9.544, "Hartree–Fock": 10.21, "MP2": 10.91, "CCSD(T)": 9.705, "ZBL": 22.39, "Kr–C": 25.34, "Molière": 34.64}, {"distance_Å": 1.4, "r²SCAN": 5.528, "LDA": 5.013, "PBE0": 5.879, "ωB97M-V": 5.875, "Hartree–Fock": 6.532, "MP2": 7.725, "CCSD(T)": 6.128, "ZBL": 16.14, "Kr–C": 18.17, "Molière": 24.61}, {"distance_Å": 1.5, "r²SCAN": 3.394, "LDA": 2.979, "PBE0": 3.726, "ωB97M-V": 3.692, "Hartree–Fock": 4.361, "MP2": 3.668, "CCSD(T)": 3.7, "ZBL": 11.78, "Kr–C": 13.14, "Molière": 17.57}, {"distance_Å": 1.6, "r²SCAN": 2.127, "LDA": 1.789, "PBE0": 2.432, "ωB97M-V": 2.379, "Hartree–Fock": 3.043, "MP2": 2.442, "CCSD(T)": 2.421, "ZBL": 8.704, "Kr–C": 9.557, "Molière": 12.61}, {"distance_Å": 1.8, "r²SCAN": 0.902, "LDA": 0.669, "PBE0": 1.136, "ωB97M-V": 1.073, "Hartree–Fock": 1.608, "MP2": 1.2, "CCSD(T)": 1.143, "ZBL": 4.9, "Kr–C": 5.137, "Molière": 6.56}, {"distance_Å": 2.0, "r²SCAN": 0.424, "LDA": 0.254, "PBE0": 0.587, "ωB97M-V": 0.535, "Hartree–Fock": 0.987, "MP2": 0.654, "CCSD(T)": 0.601, "ZBL": 2.863, "Kr–C": 2.805, "Molière": 3.457}, {"distance_Å": 2.2, "r²SCAN": 0.212, "LDA": 0.086, "PBE0": 0.321, "ωB97M-V": 0.284, "Hartree–Fock": 0.684, "MP2": 0.376, "CCSD(T)": 0.336, "ZBL": 1.727, "Kr–C": 1.55, "Molière": 1.84}, {"distance_Å": 2.4, "r²SCAN": 0.107, "LDA": 0.012, "PBE0": 0.179, "ωB97M-V": 0.154, "Hartree–Fock": 0.463, "MP2": 0.217, "CCSD(T)": 0.191, "ZBL": 1.069, "Kr–C": 0.864, "Molière": 0.987}, {"distance_Å": 2.6, "r²SCAN": 0.051, "LDA": -0.02, "PBE0": 0.099, "ωB97M-V": 0.082, "Hartree–Fock": 0.288, "MP2": 0.123, "CCSD(T)": 0.107, "ZBL": 0.676, "Kr–C": 0.485, "Molière": 0.534}], "closest_approach": {"about": "The turning point of a head-on collision with that energy in the centre-of-mass frame, by interpolating each method's energies.", "values": [{"energy_eV": 1, "distance_Å": {"r²SCAN": 1.775, "LDA": 1.717, "PBE0": 1.837, "ωB97M-V": 1.819, "Hartree–Fock": 1.994, "MP2": 1.857, "CCSD(T)": 1.84, "ZBL": 2.429, "Kr–C": 2.35, "Molière": 2.396}, "formulas'_errors_in_%_of_r²SCAN's_distance": {"ZBL": 36.9, "Kr–C": 32.4, "Molière": 35.0}, "of_the_methods_but_Hartree–Fock": {"spread_in_%_of_r²SCAN's_distance": 7.9, "against_ZBL": "all stop the atoms closer together"}}, {"energy_eV": 3, "distance_Å": {"r²SCAN": 1.526, "LDA": 1.499, "PBE0": 1.55, "ωB97M-V": 1.546, "Hartree–Fock": 1.604, "MP2": 1.545, "CCSD(T)": 1.548, "ZBL": 1.982, "Kr–C": 1.978, "Molière": 2.045}, "formulas'_errors_in_%_of_r²SCAN's_distance": {"ZBL": 29.9, "Kr–C": 29.6, "Molière": 34.0}, "of_the_methods_but_Hartree–Fock": {"spread_in_%_of_r²SCAN's_distance": 3.4, "against_ZBL": "all stop the atoms closer together"}}, {"energy_eV": 10, "distance_Å": {"r²SCAN": 1.282, "LDA": 1.269, "PBE0": 1.29, "ωB97M-V": 1.291, "Hartree–Fock": 1.304, "MP2": 1.326, "CCSD(T)": 1.294, "ZBL": 1.554, "Kr–C": 1.586, "Molière": 1.67}, "formulas'_errors_in_%_of_r²SCAN's_distance": {"ZBL": 21.1, "Kr–C": 23.6, "Molière": 30.2}, "of_the_methods_but_Hartree–Fock": {"spread_in_%_of_r²SCAN's_distance": 4.4, "against_ZBL": "all stop the atoms closer together"}}, {"energy_eV": 30, "distance_Å": {"r²SCAN": 1.07, "LDA": 1.063, "PBE0": 1.072, "ωB97M-V": 1.073, "Hartree–Fock": 1.08, "MP2": 1.078, "CCSD(T)": 1.074, "ZBL": 1.214, "Kr–C": 1.25, "Molière": 1.342}, "formulas'_errors_in_%_of_r²SCAN's_distance": {"ZBL": 13.4, "Kr–C": 16.8, "Molière": 25.4}, "of_the_methods_but_Hartree–Fock": {"spread_in_%_of_r²SCAN's_distance": 1.4, "against_ZBL": "all stop the atoms closer together"}}, {"energy_eV": 100, "distance_Å": {"r²SCAN": 0.833, "LDA": 0.829, "PBE0": 0.833, "ωB97M-V": 0.834, "Hartree–Fock": 0.836, "MP2": 0.836, "CCSD(T)": 0.835, "ZBL": 0.891, "Kr–C": 0.92, "Molière": 1.002}, "formulas'_errors_in_%_of_r²SCAN's_distance": {"ZBL": 7.0, "Kr–C": 10.5, "Molière": 20.3}, "of_the_methods_but_Hartree–Fock": {"spread_in_%_of_r²SCAN's_distance": 0.9, "against_ZBL": "all stop the atoms closer together"}}, {"energy_eV": 300, "distance_Å": {"r²SCAN": 0.609, "LDA": 0.607, "PBE0": 0.609, "ωB97M-V": 0.609, "Hartree–Fock": 0.61, "MP2": 0.61, "CCSD(T)": 0.61, "ZBL": 0.643, "Kr–C": 0.664, "Molière": 0.717}, "formulas'_errors_in_%_of_r²SCAN's_distance": {"ZBL": 5.5, "Kr–C": 9.0, "Molière": 17.8}, "of_the_methods_but_Hartree–Fock": {"spread_in_%_of_r²SCAN's_distance": 0.5, "against_ZBL": "all stop the atoms closer together"}}, {"energy_eV": 1000, "distance_Å": {"r²SCAN": 0.4125, "LDA": 0.4119, "PBE0": 0.4124, "ωB97M-V": 0.4126, "Hartree–Fock": 0.4123, "MP2": 0.4128, "CCSD(T)": 0.4125, "ZBL": 0.4234, "Kr–C": 0.4365, "Molière": 0.4529}, "formulas'_errors_in_%_of_r²SCAN's_distance": {"ZBL": 2.6, "Kr–C": 5.8, "Molière": 9.8}, "of_the_methods_but_Hartree–Fock": {"spread_in_%_of_r²SCAN's_distance": 0.2, "against_ZBL": "all stop the atoms closer together"}}, {"energy_eV": 3000, "distance_Å": {"r²SCAN": 0.2699, "LDA": 0.2696, "PBE0": 0.2699, "ωB97M-V": 0.27, "Hartree–Fock": 0.2699, "MP2": 0.2701, "CCSD(T)": 0.27, "ZBL": 0.2704, "Kr–C": 0.2758, "Molière": 0.2743}, "formulas'_errors_in_%_of_r²SCAN's_distance": {"ZBL": 0.2, "Kr–C": 2.2, "Molière": 1.6}, "of_the_methods_but_Hartree–Fock": {"spread_in_%_of_r²SCAN's_distance": 0.2, "against_ZBL": "all stop the atoms closer together"}}]}, "momentum_transfer_cross_section": {"about": "The classical scattering integral of 1 − cos θ over the impact area, at that energy in the centre-of-mass frame, by our own quadrature. A calculated curve counts only where it's positive, so the pair's attraction is left out. The nuclear stopping is the energy that the moving atom loses to one at rest, integrated over the impact area, and so is that area times half its loss in a head-on collision. It's for the elements' mean masses, and leaves out electronic stopping.", "values": [{"energy_eV": 100, "area_Å²": {"r²SCAN": 2.57, "LDA": 2.54, "PBE0": 2.57, "ωB97M-V": 2.58, "Hartree–Fock": 2.59, "MP2": 2.59, "CCSD(T)": 2.58, "ZBL": 3.04, "Kr–C": 3.24, "Molière": 3.82}, "formulas'_errors_in_%_of_r²SCAN's_area": {"ZBL": 18.3, "Kr–C": 26.3, "Molière": 48.6}, "nuclear_stopping": {"Ne on Cu": {"energy_in_the_laboratory_eV": 132, "eV_Å²": {"r²SCAN": 124.0, "ZBL": 147.0}}, "Cu on Ne": {"energy_in_the_laboratory_eV": 415, "eV_Å²": {"r²SCAN": 390.0, "ZBL": 461.0}}}}, {"energy_eV": 300, "area_Å²": {"r²SCAN": 1.47, "LDA": 1.46, "PBE0": 1.47, "ωB97M-V": 1.48, "Hartree–Fock": 1.48, "MP2": 1.48, "CCSD(T)": 1.48, "ZBL": 1.64, "Kr–C": 1.76, "Molière": 2.08}, "formulas'_errors_in_%_of_r²SCAN's_area": {"ZBL": 11.5, "Kr–C": 19.1, "Molière": 41.0}, "nuclear_stopping": {"Ne on Cu": {"energy_in_the_laboratory_eV": 395, "eV_Å²": {"r²SCAN": 213.0, "ZBL": 238.0}}, "Cu on Ne": {"energy_in_the_laboratory_eV": 1245, "eV_Å²": {"r²SCAN": 671.0, "ZBL": 749.0}}}}, {"energy_eV": 1000, "area_Å²": {"r²SCAN": 0.697, "LDA": 0.694, "PBE0": 0.696, "ωB97M-V": 0.697, "Hartree–Fock": 0.696, "MP2": 0.698, "CCSD(T)": 0.697, "ZBL": 0.752, "Kr–C": 0.802, "Molière": 0.902}, "formulas'_errors_in_%_of_r²SCAN's_area": {"ZBL": 8.0, "Kr–C": 15.2, "Molière": 29.5}, "nuclear_stopping": {"Ne on Cu": {"energy_in_the_laboratory_eV": 1318, "eV_Å²": {"r²SCAN": 336.0, "ZBL": 363.0}}, "Cu on Ne": {"energy_in_the_laboratory_eV": 4149, "eV_Å²": {"r²SCAN": 1060.0, "ZBL": 1140.0}}}}, {"energy_eV": 3000, "area_Å²": {"r²SCAN": 0.323, "LDA": 0.322, "PBE0": 0.322, "ωB97M-V": 0.323, "Hartree–Fock": 0.322, "MP2": 0.323, "CCSD(T)": 0.323, "ZBL": 0.328, "Kr–C": 0.346, "Molière": 0.357}, "formulas'_errors_in_%_of_r²SCAN's_area": {"ZBL": 1.7, "Kr–C": 7.2, "Molière": 10.8}, "nuclear_stopping": {"Ne on Cu": {"energy_in_the_laboratory_eV": 3953, "eV_Å²": {"r²SCAN": 466.0, "ZBL": 474.0}}, "Cu on Ne": {"energy_in_the_laboratory_eV": 12447, "eV_Å²": {"r²SCAN": 1470.0, "ZBL": 1490.0}}}}]}, "electronic_states": {"about": "In r²SCAN. The screening is the energy as a share of the bare nuclei's repulsion. The spin is the excess of electrons with one spin over those with the other, or 2S. Where S² is well over S(S + 1), the determinant mixes several spin states, and its spin needn't be the true ground state's. Other methods' spins are given where their lowest configuration's differs. A dipole is positive if the second atom's end is. The next configuration's energy is over the lowest's, and is given only where one that was run lies within 1 eV. It has to differ in its numbers of σ, π, δ or φ electrons, or of doubly filled orbitals.", "values": [{"distance_Å": 0.15, "screening": 0.353, "electrons": "18 σ, 17 π, 4 δ", "spin": 1, "S²": 0.75, "highest_filled_level_eV": -1.62, "dipole_D": -3.59, "next_configuration_eV": 0.87, "starts_tried": 7}, {"distance_Å": 0.2, "screening": 0.268, "electrons": "18 σ, 17 π, 4 δ", "spin": 1, "S²": 0.76, "highest_filled_level_eV": -1.99, "dipole_D": -3.1, "starts_tried": 8}, {"distance_Å": 0.25, "screening": 0.211, "electrons": "18 σ, 17 π, 4 δ", "spin": 1, "S²": 0.76, "highest_filled_level_eV": -2.12, "dipole_D": -2.6, "starts_tried": 8}, {"distance_Å": 0.3, "screening": 0.17, "electrons": "19 σ, 16 π, 4 δ", "spin": 1, "S²": 0.76, "highest_filled_level_eV": -5.27, "dipole_D": 1.08, "starts_tried": 6}, {"distance_Å": 0.35, "screening": 0.133, "electrons": "19 σ, 16 π, 4 δ", "spin": 1, "S²": 0.76, "highest_filled_level_eV": -4.63, "dipole_D": 1.03, "starts_tried": 6}, {"distance_Å": 0.4, "screening": 0.105, "electrons": "19 σ, 16 π, 4 δ", "spin": 1, "S²": 0.76, "highest_filled_level_eV": -4.21, "dipole_D": 1.25, "starts_tried": 5}, {"distance_Å": 0.45, "screening": 0.0832, "electrons": "19 σ, 16 π, 4 δ", "spin": 1, "S²": 0.76, "highest_filled_level_eV": -3.82, "dipole_D": 1.47, "starts_tried": 5}, {"distance_Å": 0.5, "screening": 0.067, "electrons": "19 σ, 16 π, 4 δ", "spin": 1, "S²": 0.76, "highest_filled_level_eV": -3.48, "dipole_D": 1.7, "starts_tried": 6}, {"distance_Å": 0.6, "screening": 0.0452, "electrons": "19 σ, 16 π, 4 δ", "spin": 1, "S²": 0.75, "highest_filled_level_eV": -3.02, "dipole_D": 2.25, "starts_tried": 6}, {"distance_Å": 0.7, "screening": 0.0317, "electrons": "19 σ, 16 π, 4 δ", "spin": 1, "S²": 0.75, "highest_filled_level_eV": -2.68, "dipole_D": 3.18, "next_configuration_eV": 0.4, "starts_tried": 6}, {"distance_Å": 0.8, "screening": 0.0225, "electrons": "18 σ, 17 π, 4 δ", "spin": 1, "S²": 0.75, "highest_filled_level_eV": -2.11, "dipole_D": -1.73, "next_configuration_eV": 0.07, "starts_tried": 6}, {"distance_Å": 0.9, "screening": 0.0155, "electrons": "19 σ, 16 π, 4 δ", "spin": 1, "S²": 0.75, "highest_filled_level_eV": -2.27, "dipole_D": -3.77, "next_configuration_eV": 0.7, "starts_tried": 6}, {"distance_Å": 1.0, "screening": 0.0103, "electrons": "19 σ, 16 π, 4 δ", "spin": 1, "S²": 0.75, "highest_filled_level_eV": -2.66, "dipole_D": -4.41, "starts_tried": 6}, {"distance_Å": 1.1, "screening": 0.00677, "electrons": "19 σ, 16 π, 4 δ", "spin": 1, "S²": 0.76, "highest_filled_level_eV": -3.1, "dipole_D": -4.03, "starts_tried": 6}, {"distance_Å": 1.2, "screening": 0.00439, "electrons": "19 σ, 16 π, 4 δ", "spin": 1, "S²": 0.76, "highest_filled_level_eV": -3.44, "dipole_D": -3.7, "starts_tried": 6}, {"distance_Å": 1.3, "screening": 0.00285, "electrons": "19 σ, 16 π, 4 δ", "spin": 1, "S²": 0.76, "highest_filled_level_eV": -3.7, "dipole_D": -3.41, "starts_tried": 6}, {"distance_Å": 1.4, "screening": 0.00185, "electrons": "19 σ, 16 π, 4 δ", "spin": 1, "S²": 0.76, "highest_filled_level_eV": -3.91, "dipole_D": -3.15, "starts_tried": 6}, {"distance_Å": 1.5, "screening": 0.00122, "electrons": "19 σ, 16 π, 4 δ", "spin": 1, "S²": 0.75, "highest_filled_level_eV": -4.08, "dipole_D": -2.9, "starts_tried": 9}, {"distance_Å": 1.6, "screening": 0.000815, "electrons": "19 σ, 16 π, 4 δ", "spin": 1, "S²": 0.75, "highest_filled_level_eV": -4.23, "dipole_D": -2.65, "starts_tried": 9}, {"distance_Å": 1.8, "screening": 0.000389, "electrons": "19 σ, 16 π, 4 δ", "spin": 1, "S²": 0.75, "highest_filled_level_eV": -4.48, "dipole_D": -2.16, "starts_tried": 9}, {"distance_Å": 2.0, "screening": 0.000203, "electrons": "19 σ, 16 π, 4 δ", "spin": 1, "S²": 0.75, "highest_filled_level_eV": -4.67, "dipole_D": -1.7, "starts_tried": 8}, {"distance_Å": 2.2, "screening": 0.000112, "electrons": "19 σ, 16 π, 4 δ", "spin": 1, "S²": 0.75, "highest_filled_level_eV": -4.81, "dipole_D": -1.29, "starts_tried": 8}, {"distance_Å": 2.4, "screening": 6.15e-05, "electrons": "19 σ, 16 π, 4 δ", "spin": 1, "S²": 0.75, "highest_filled_level_eV": -4.8, "dipole_D": -0.94, "starts_tried": 8}, {"distance_Å": 2.6, "screening": 3.2e-05, "electrons": "19 σ, 16 π, 4 δ", "spin": 1, "S²": 0.75, "highest_filled_level_eV": -4.83, "dipole_D": -0.67, "starts_tried": 8}]}, "convergence_with_the_basis": [{"distance_Å": 0.25, "r²SCAN_eV": {"double_zeta": 3575.8, "triple_zeta": 3526.8, "quadruple_zeta": 3524.7}, "triple_over_quadruple_in_%": 0.1}, {"distance_Å": 0.6, "r²SCAN_eV": {"double_zeta": 320.2, "triple_zeta": 314.6, "quadruple_zeta": 314.1}, "triple_over_quadruple_in_%": 0.2}, {"distance_Å": 1.1, "r²SCAN_eV": {"double_zeta": 25.91, "triple_zeta": 25.7, "quadruple_zeta": 25.67}, "triple_over_quadruple_in_%": 0.1}, {"distance_Å": 1.5, "r²SCAN_eV": {"double_zeta": 3.438, "triple_zeta": 3.394, "quadruple_zeta": 3.384}, "triple_over_quadruple_in_%": 0.3}], "against_VASP": {"about": "How close VASP's PAW files can come. These are other runs than those above: r²SCAN without spin and with Fermi smearing of 0.3 eV, for the pair and its atoms, so that both codes treat spin and occupations alike. The values are free energies. VASP had its PBE-made files, a cubic box of 11 Å and the stated cutoff. Its error is against PySCF with all electrons, and includes those of its frozen cores, its overlapping spheres, its cutoff and its box, and that of PySCF's basis. The box's reached 3.5% in tests with Cs, at 3 eV. VASP's error is given as a percentage only where the all-electron repulsion is over 3 eV. A null is a run that didn't converge or finish, as VASP's may not where its spheres overlap far.", "values": [{"distance_Å": 0.7, "all_electrons_eV": 189.0, "VASP_eV": {"Ne and Cu at 400 eV": 142.9, "Ne and Cu_pv at 400 eV": 199.6, "Ne_GW and Cu_sv_GW at 900 eV": 281.3}, "error_in_%": {"Ne and Cu at 400 eV": -24.4, "Ne and Cu_pv at 400 eV": 5.6, "Ne_GW and Cu_sv_GW at 900 eV": 48.8}}, {"distance_Å": 0.8, "all_electrons_eV": 116.9, "VASP_eV": {"Ne and Cu at 400 eV": 80.47, "Ne and Cu_pv at 400 eV": 114.7, "Ne_GW and Cu_sv_GW at 900 eV": 151.2}, "error_in_%": {"Ne and Cu at 400 eV": -31.2, "Ne and Cu_pv at 400 eV": -1.9, "Ne_GW and Cu_sv_GW at 900 eV": 29.3}}, {"distance_Å": 0.9, "all_electrons_eV": 71.84, "VASP_eV": {"Ne and Cu at 400 eV": 46.6, "Ne and Cu_pv at 400 eV": 68.33, "Ne_GW and Cu_sv_GW at 900 eV": 82.23}, "error_in_%": {"Ne and Cu at 400 eV": -35.1, "Ne and Cu_pv at 400 eV": -4.9, "Ne_GW and Cu_sv_GW at 900 eV": 14.5}}, {"distance_Å": 1.0, "all_electrons_eV": 43.31, "VASP_eV": {"Ne and Cu at 400 eV": 28.66, "Ne and Cu_pv at 400 eV": 41.82, "Ne_GW and Cu_sv_GW at 900 eV": 45.96}, "error_in_%": {"Ne and Cu at 400 eV": -33.8, "Ne and Cu_pv at 400 eV": -3.4, "Ne_GW and Cu_sv_GW at 900 eV": 6.1}}, {"distance_Å": 1.1, "all_electrons_eV": 25.89, "VASP_eV": {"Ne and Cu at 400 eV": 18.77, "Ne and Cu_pv at 400 eV": 25.65, "Ne_GW and Cu_sv_GW at 900 eV": 26.51}, "error_in_%": {"Ne and Cu at 400 eV": -27.5, "Ne and Cu_pv at 400 eV": -0.9, "Ne_GW and Cu_sv_GW at 900 eV": 2.4}}, {"distance_Å": 1.2, "all_electrons_eV": 15.48, "VASP_eV": {"Ne and Cu at 400 eV": 12.72, "Ne and Cu_pv at 400 eV": 15.61, "Ne_GW and Cu_sv_GW at 900 eV": 15.71}, "error_in_%": {"Ne and Cu at 400 eV": -17.9, "Ne and Cu_pv at 400 eV": 0.8, "Ne_GW and Cu_sv_GW at 900 eV": 1.4}}, {"distance_Å": 1.3, "all_electrons_eV": 9.328, "VASP_eV": {"Ne and Cu at 400 eV": 8.638, "Ne and Cu_pv at 400 eV": 9.498, "Ne_GW and Cu_sv_GW at 900 eV": 9.477}, "error_in_%": {"Ne and Cu at 400 eV": -7.4, "Ne and Cu_pv at 400 eV": 1.8, "Ne_GW and Cu_sv_GW at 900 eV": 1.6}}, {"distance_Å": 1.4, "all_electrons_eV": 5.693, "VASP_eV": {"Ne and Cu at 400 eV": 5.732, "Ne and Cu_pv at 400 eV": 5.806, "Ne_GW and Cu_sv_GW at 900 eV": 5.793}, "error_in_%": {"Ne and Cu at 400 eV": 0.7, "Ne and Cu_pv at 400 eV": 2.0, "Ne_GW and Cu_sv_GW at 900 eV": 1.8}}, {"distance_Å": 1.5, "all_electrons_eV": 3.54, "VASP_eV": {"Ne and Cu at 400 eV": 3.705, "Ne and Cu_pv at 400 eV": 3.621, "Ne_GW and Cu_sv_GW at 900 eV": 3.592}, "error_in_%": {"Ne and Cu at 400 eV": 4.7, "Ne and Cu_pv at 400 eV": 2.3, "Ne_GW and Cu_sv_GW at 900 eV": 1.5}}, {"distance_Å": 1.6, "all_electrons_eV": 2.254, "VASP_eV": {"Ne and Cu at 400 eV": 2.369, "Ne and Cu_pv at 400 eV": 2.308, "Ne_GW and Cu_sv_GW at 900 eV": 2.277}}, {"distance_Å": 1.8, "all_electrons_eV": 0.993, "VASP_eV": {"Ne and Cu at 400 eV": 1.033, "Ne and Cu_pv at 400 eV": 1.016, "Ne_GW and Cu_sv_GW at 900 eV": 0.996}}, {"distance_Å": 2.0, "all_electrons_eV": 0.481, "VASP_eV": {"Ne and Cu at 400 eV": 0.497, "Ne and Cu_pv at 400 eV": 0.499, "Ne_GW and Cu_sv_GW at 900 eV": 0.483}}]}, "notes_on_the_results": {"doubts": ["At 1.4 Å a coupled-cluster amplitude is over 0.25, so one determinant describes the pair poorly, and MP2 and CCSD(T) are less sure there.", "At 1.4 Å MP2 is over 1.5 eV and over 10% from CCSD(T), so its second order isn't enough there."]}, "run_times": ["a free atom's levels in PySCF, in r²SCAN and then Hartree–Fock, to choose its frozen core, 2 runs (1 atoms): 2 to 3 s each on 16 vCPUs (AMD EPYC).", "all-electron runs of a free atom in PySCF: a search of its configurations in r²SCAN, and then LDA, PBE0, ωB97M-V, Hartree–Fock, MP2 and CCSD(T), 2 runs (1 atoms): 15 to 32 s each on 16 vCPUs (AMD EPYC).", "all-electron runs of the pair at each distance in PySCF: a search of its configurations in r²SCAN, and then LDA, PBE0, ωB97M-V, Hartree–Fock, MP2 and CCSD(T) (2 atoms): 1,313 s on 16 vCPUs (AMD EPYC).", "a search of the pair's configurations, in all-electron Hartree–Fock in PySCF (2 atoms): 300 s on 16 vCPUs (AMD EPYC).", "all-electron runs of a free atom in PySCF, from each high-spin filling of its s and d orbitals: r²SCAN, LDA, PBE0, ωB97M-V, Hartree–Fock, MP2 and CCSD(T) (1 atoms): 25 s on 16 vCPUs (Intel Xeon).", "all-electron r²SCAN single points without spin in PySCF, of the pair and its atoms (2 atoms): 47 s on 16 vCPUs (AMD EPYC)."]}